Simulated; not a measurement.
{"formula": "SrGaNbO5", "space_group": "C2/c", "property": "Seebeck coefficient against doping and temperature", "of": {"carriers": "holes"}, "method": {"name": "Boltzmann equation at a constant relaxation time, on r²SCAN's bands with spin–orbit coupling", "program": "The DFT code and BoltzTraP2 26.3.1", "known_error": "In our only tests with gaps over 1 eV in r²SCAN, on three oxides and TiCoSb, whose gaps reach 2.2 eV, it fell short of all 14 measured coefficients, typically by a third."}, "notes": ["BoltzTraP2 interpolated the bands from 197 k-points that symmetry leaves distinct, and misses further points near the edges by about 1 meV.", "Each mass is that of one parabolic band with as many holes and the same conductivity or Seebeck coefficient.", "The values without an axis are for grains of all orientations side by side. In so low a symmetry the axes are the conductivity's principal ones, which are found anew at each doping and temperature.", "While one sign of carrier conducts, the coefficient depends on how the relaxation time changes with energy, and not on its length. The second set of values has scattering in proportion to the density of states, which in doped crystals missed measurements by more, nearly always falling short, and sometimes had the wrong sign.", "Doping only moves the Fermi level in the static crystal's bands, which is crude at 10²¹ per cm³. Phonon drag and polarons are left out, and whether the crystal can be so doped or so heated isn't calculated.", "The remaining notes are on the crystal's structure and ground state.", "In a wide-gap oxide of Ti, V, Nb, Ta, Mo or W, the gap in r²SCAN is typically 0 to 15% below the measured edge of absorption, by our tests."], "caution": "Some of these results are doubtful; see the notes after them.", "structure": {"cell": {"a": 6.91, "b": 9.245, "c": 7.484, "beta": 113.98}, "sites": [["Sr", "4e", 0, 0.3299, 0.25], ["Ga", "4e", 0, 0.6865, 0.25], ["Nb", "4a", 0, 0, 0], ["O", "4e", 0, 0.0617, 0.25], ["O", "8f", 0.0965, 0.2013, 0.6], ["O", "8f", 0.2003, 0.4401, 0.913]], "relaxed_in": "r²SCAN", "starting_structure": "a calculated one from the Alexandria database"}, "values": {"net_doping_per_cm3": [1e+18, 1e+19, 1e+20, 1e+21], "seebeck_coefficient_microvolt_per_K": {"300 K": [702, 504, 308, 127], "600 K": [776, 578, 380, 186], "900 K": [816, 617, 419, 223]}, "seebeck_coefficient_with_scattering_by_density_of_states_microvolt_per_K": {"300 K": [649, 451, 256, 89], "600 K": [738, 540, 342, 155], "900 K": [783, 584, 386, 192]}, "seebeck_coefficient_by_axis_microvolt_per_K": {"best conducting": {"300 K": [704, 506, 310, 128], "600 K": [774, 576, 378, 183], "900 K": [810, 612, 413, 216]}, "second": {"300 K": [695, 496, 300, 123], "600 K": [778, 579, 382, 190], "900 K": [819, 620, 422, 226]}, "third": {"300 K": [716, 518, 320, 130], "600 K": [777, 579, 380, 184], "900 K": [827, 628, 430, 236]}}, "conductivity_over_relaxation_time_1e18_per_ohm_m_s": {"300 K": [0.0086, 0.086, 0.85, 7.5], "600 K": [0.0067, 0.067, 0.66, 6.1], "900 K": [0.0054, 0.054, 0.53, 5.0]}, "conductivity_over_relaxation_time_by_axis_1e18_per_ohm_m_s": {"best conducting": {"300 K": [0.013, 0.13, 1.3, 12], "600 K": [0.01, 0.1, 1.0, 9.2], "900 K": [0.008, 0.08, 0.79, 7.4]}, "second": {"300 K": [0.0095, 0.095, 0.93, 7.8], "600 K": [0.0072, 0.072, 0.71, 6.5], "900 K": [0.0059, 0.059, 0.58, 5.5]}, "third": {"300 K": [0.0034, 0.034, 0.34, 3.3], "600 K": [0.0028, 0.028, 0.27, 2.5], "900 K": [0.0023, 0.023, 0.23, 2.1]}}, "fermi_level_below_the_valence_band_top_eV": {"300 K": [-0.15, -0.09, -0.03, 0.05], "600 K": [-0.36, -0.24, -0.12, 0.02], "900 K": [-0.58, -0.41, -0.23, -0.03]}, "conductivity_mass_in_electron_masses": {"300 K": [3.3, 3.3, 3.3, 3.7], "600 K": [4.2, 4.2, 4.3, 4.6], "900 K": [5.2, 5.3, 5.3, 5.6]}, "seebeck_mass_in_electron_masses": {"300 K": [5.0, 5.0, 5.0, 4.8], "600 K": [4.5, 4.5, 4.4, 4.2], "900 K": [4.0, 4.0, 4.0, 3.9]}, "highest_power_factor_over_relaxation_time_1e10_W_per_m_K2_s": {"300 K": 13, "600 K": 21, "900 K": 25}, "doping_at_that_power_factor_per_cm3": {"300 K": 6e+20, "600 K": 1e+21, "900 K": 1e+21}, "seebeck_coefficient_at_that_power_factor_microvolt_per_K": {"300 K": 163, "600 K": 186, "900 K": 223}, "gap_of_these_bands_eV": 3.52}, "ground_state": {"method": "r²SCAN", "program": "dft", "energy_above_hull_meV_per_atom": 9, "magnetic_order": "none"}, "notes_on_the_results": {"notes": ["The bands have a gap of 3.52 eV, against a gap of 3.52 eV without spin–orbit coupling.", "Within 0.3 eV of their top, the valence bands have maxima at a point near k = (0.32, 0.01, −0.17) (2 valleys) and at Γ (one valley, 0.25 eV lower). Here k is in the reciprocal axes of the conventional cell. Valleys with a barrier of under 15 meV between them count as one.", "The highest power factor is sought among the dopings of 10¹⁷ to 10²¹ per cm³ that give the coefficient the carriers' own sign, and leave the Fermi level within 0.5 eV of the gap. At 600 and 900 K it is still rising at one of those limits."]}, "run_times": {"this_property": ["r²SCAN+SOC single point with band energies, 2 runs (16 atoms, 45 k-points): 27 s (bands at 54 k-points) and 60 s (bands at 175 k-points) on 16 vCPUs (AMD EPYC).", "BoltzTraP2, band interpolation and Boltzmann transport (16 atoms, 18 bands, 197 irreducible k-points): 6 s on 4 vCPUs (Intel Xeon).", "BoltzTraP2, band interpolation and search for valleys (16 atoms, 18 bands, 197 irreducible k-points): 2 s on 4 vCPUs (Intel Xeon).", "Together these used 24 vCPU-minutes."]}}